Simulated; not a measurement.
{"formula": "Pd2AuBi2", "space_group": "C2/m", "property": "orbital make-up of the electronic states", "method": {"name": "r²SCAN, with Löwdin's projections of the states", "program": "our DFT code", "known_error": "In our tests on 61 crystals, our DFT code and VASP agreed within 0.05 eV on a centre and 1 point on a share nine times in ten, but another choice of orbitals often changes a share by 10 to 60% of itself, and typically moves a centre by 0.1 eV, or by 0.3 for an early metal's d and 0.7 for a metal's p."}, "notes": ["Our DFT code projects the states on free atoms' orbitals, made orthogonal by Löwdin's method, and our own script averages over energy, so counts and shares are approximate.", "A shell's centre is the mean energy of the middle 80% of its filled states, over all its element's atoms, and its marks are the means around their 10% and 90% points. Its count includes its share of the bonds, so a formally empty shell has one too.", "Energies are from the Fermi level, and states are counted down to −12 eV, or −17 for Bi 6s and Bi 6p. A shell may have gaps between its marks, so its centre is a mean and needn't be a level. Weight in a distant band can pull a mark far out, and the centre too.", "Densities of states are of both spins, and are converged to about 5%, except beside narrow peaks and in dips. Those at the Fermi level are averaged over about 0.1 eV, so beside a steep edge they take in its tail.", "The rest of the states lies in shells that aren't named, such as most elements' outer s, or in no orbital, as between the atoms. Most metals' empty p shells aren't projected on, so their neighbours' counts and shares take in part of that weight.", "These states are calculated without spin–orbit coupling, which would split Au 5d and Bi 6p."], "values": {"filled_shells": {"Pd 4d": {"electrons_per_atom": 9.4, "centre_eV": -3.03, "lower_mark_eV": -4.8, "upper_mark_eV": -1.7}, "Au 5d": {"electrons_per_atom": 9.7, "centre_eV": -4.29, "lower_mark_eV": -5.5, "upper_mark_eV": -2.6}, "Bi 6s": {"electrons_per_atom": 1.9, "centre_eV": -11.01, "lower_mark_eV": -12.4, "upper_mark_eV": -3.8}, "Bi 6p": {"electrons_per_atom": 3.1, "centre_eV": -3.5, "lower_mark_eV": -5.9, "upper_mark_eV": -0.6}}, "states_at_the_fermi_level_per_eV_per_atom": 0.44, "mean_states_per_eV_per_atom_in_ranges_from_the_fermi_level": {"−1.5 to 0 eV": 0.44, "−0.3 to 0 eV": 0.4, "0 to 0.3 eV": 0.43, "0 to 1.5 eV": 0.41}, "shares_at_the_fermi_level_percent": {"Bi 6p": 56, "Pd 4d": 22, "Au 5d": 5, "Bi 6s": 4, "the rest": 13}, "states_at_the_fermi_level_per_eV_per_atom_of_its_element": {"Pd 4d": 0.24, "Au 5d": 0.11, "Bi 6s": 0.042, "Bi 6p": 0.62}}, "structure": {"cell": {"a": 12.008, "b": 5.166, "c": 8.125, "beta": 121.38}, "sites": [["Pd", "4i", 0.0025, 0, 0.1901], ["Pd", "4i", 0.3754, 0, 0.9753], ["Au", "4i", 0.1362, 0, 0.604], ["Bi", "4i", 0.2324, 0, 0.1542], ["Bi", "4i", 0.4035, 0, 0.6525]], "relaxed_in": "r²SCAN", "starting_structure": "a calculated one from the Alexandria database"}, "ground_state": {"method": "r²SCAN", "program": "our DFT code", "energy_above_hull_meV_per_atom": 89, "magnetic_order": "none"}, "notes_on_the_results": {"notes": ["Within 1.5 eV of the Fermi level the density of states, per eV and atom and averaged over about 0.1 eV, is highest (0.56) at the lower end of that range. Within 1.5 eV of the Fermi level it is lowest (0.35) at −0.30 eV."]}, "run_times": {"this_property": ["Our DFT code, r²SCAN single point with density of states (10 atoms, 8×8×8 k-mesh, 15×15×15 k-mesh for the density of states): 2.3 min on 16 vCPUs (Intel Xeon)."]}}